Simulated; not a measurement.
{"formula": "Cs2NbI4Br2", "space_group": "I4/mmm", "property": "orbital make-up of the electronic states", "method": {"name": "r²SCAN+rVV10, with Löwdin's projections of the states", "program": "our DFT code", "known_error": "In our tests on 61 crystals, our DFT code and VASP agreed within 0.05 eV on a centre and 1 point on a share nine times in ten, but another choice of orbitals often changes a share by 10 to 60% of itself, and typically moves a centre by 0.1 eV, or by 0.3 for an early metal's d and 0.7 for a metal's p."}, "notes": ["Our DFT code projects the states on free atoms' orbitals, made orthogonal by Löwdin's method, and our own script averages over energy, so counts and shares are approximate.", "A shell's centre is the mean energy of the middle 80% of its filled states, over all its element's atoms, and its marks are the means around their 10% and 90% points. Its count includes its share of the bonds, so a formally empty shell has one too.", "Energies are from the valence-band top, and states are counted down to −17 eV. A shell may have gaps between its marks, so its centre is a mean and needn't be a level. Weight in a distant band can pull a mark far out, and the centre too.", "The shares of the highest filled and the lowest empty state are means over any states that are degenerate with them. Those within 0.3 eV can differ, since a flatter band nearby can outweigh that state.", "The rest of the states lies in shells that aren't named, such as most elements' outer s, or in no orbital, as between the atoms. Most metals' empty p shells aren't projected on, so their neighbours' counts and shares take in part of that weight.", "The empty d shell of Cs isn't projected on, so the other atoms' shares take in part of that weight.", "These states are calculated without spin–orbit coupling, which would split Br 4p, Cs 5p and I 5p.", "The remaining notes are on the crystal's structure and ground state.", "Without a U, the gap in r²SCAN+rVV10 of a compound with moments on an open d shell can be several times too narrow.", "r²SCAN+rVV10 can choose the wrong magnetic order, or give one to a crystal that really has none."], "values": {"filled_shells": {"Cs 5p": {"electrons_per_atom": 6.0, "centre_eV": -8.09, "lower_mark_eV": -8.2, "upper_mark_eV": -8.0}, "Nb 4d": {"electrons_per_atom": 3.8, "centre_eV": null, "lower_mark_eV": null, "upper_mark_eV": -0.1}, "I 5p": {"electrons_per_atom": 5.4, "centre_eV": -2.13, "lower_mark_eV": -3.6, "upper_mark_eV": -1.2}, "Br 4p": {"electrons_per_atom": 5.3, "centre_eV": -3.2, "lower_mark_eV": -4.5, "upper_mark_eV": -1.5}}, "shares_within_0.3_eV_of_the_valence_band_top_percent": {"Nb 4d": 63, "I 5p": 33, "the rest": 4}, "shares_within_0.3_eV_of_the_conduction_band_bottom_percent": {"Nb 4d": 73, "Br 4p": 15, "I 5p": 8, "the rest": 4}, "shares_of_the_highest_filled_state_percent": {"Nb 4d": 60, "I 5p": 38, "the rest": 2}, "shares_of_the_lowest_empty_state_percent": {"Nb 4d": 76, "Br 4p": 14, "I 5p": 4, "the rest": 5}}, "structure": {"cell": {"a": 8.252, "c": 10.537}, "sites": [["Cs", "4d", 0, 0.5, 0.25], ["Nb", "2a", 0, 0, 0], ["I", "8h", 0.2436, 0.2436, 0], ["Br", "4e", 0, 0, 0.24]], "relaxed_in": "r²SCAN+rVV10", "starting_structure": "a calculated one, made by putting other elements into a structure from the Materials Project or the Crystallography Open Database and relaxing it with the learned potential PET-OMat"}, "ground_state": {"method": "r²SCAN+rVV10", "program": "our DFT code", "energy_above_hull_meV_per_atom": 0, "magnetic_order": "antiferromagnetic"}, "notes_on_the_results": {"notes": ["Part of Nb 4d lies far down, among the s bands, which pull its lower mark down to −7.5 eV, and can pull its centre too, which comes out at −3.11 eV, so neither is given as a value.", "The highest energy at which Cs 5p holds most of the states is −7.99 eV, and the next band begins 2.95 eV above that."]}, "run_times": {"this_property": ["Our DFT code, r²SCAN+rVV10 single point with density of states (18 atoms, 48 k-points, 245-point k-mesh for the density of states, spin-polarised): 1.9 min on 16 vCPUs (Intel Xeon)."]}}